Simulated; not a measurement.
{"film": "Mo", "face": "Mo(110)", "precursor": "MoCp(CO)2(NO)", "co_reactants": ["HCHO"], "abbreviations": {"CpH": "cyclopentadiene, C5H6", "Cp": "cyclopentadienyl, C5H5"}, "about": "A calculated cycle of thermal atomic layer deposition (ALD), in growth on one face of the film itself, so it says nothing of nucleation on another material. Its values are calculated, and use a measurement only where they say so. The precursor and the process may never have been tried, and volatility wasn't calculated. * marks an adsorbed species, (g) a gas and (s) a solid. Formulas show which atoms are joined, and no multiple bonds.", "caveat": "In rev-vdW-DF2's tests of this slab with Cl, CO and an adatom, a finer k-mesh than the energies' moved an energy of adsorption by up to 0.03 eV (1.5%), a wider cell (where the site was the same) by 0.02 eV (0.8%), and more held layers by 0.02 eV (0.9%), where the percentages are of those energies' mean size. ", "series": ["Thermal ALD on Mo(110) with HCHO, in which the metal's precursor changes", "Thermal ALD on Mo(110) from MoCp(CO)2(NO), in which the co-reactant changes", "Thermal ALD from MoCp(CO)2(NO) and HCHO, in which the film or its face changes"], "conditions": "MoCp(CO)2(NO) at 10 Pa for 2 s, then HCHO at 100 Pa for 10 s, each followed by 5 s in vacuum.", "method": {"slab": "The slab was cut from the crystal at rev-vdW-DF2's lattice (a = 3.149 Å), and is 6.7 Å thick, with its lowest 50% of atoms held.", "dft": "Plane-wave PAW DFT in our DFT code. Each adsorbed fragment and each step was calculated alone on a slab about 11 to 14 Å wide. Learned potentials proposed poses and paths, and rev-vdW-DF2 gave the structures and the adsorbates' harmonic vibrations. r²SCAN+rVV10, optB88-vdW and RPBE are single points on those. optB88-vdW is close kin to rev-vdW-DF2, so their agreement shows little. RPBE has no dispersion, and can leave a molecule unbound on those structures, which acts as a false barrier to its landing, so its kinetics means little for bulky precursors.", "network": "The steps were listed by rule: the loss of each ligand, the scissions of small fragments, chosen transfers of H and of ligands, and the ways to volatile products. A step outside that list may be faster. A metal complex or silane that any of our cycles doses is taken only in the pose in which it lands, even where a step makes it on the face. Some have a form that is lower by 0.2 to about 2 eV, so such a step can be far too slow. A larger ligand breaks down only by the one or two routes that a rough search with the learned potential PET-MAD found easiest, and takes H in one order. That choice matters: for one Ru precursor, adding other cycles' carbon fragments cut the growth 7 to 600 times, and the precursor's own deposition thousands of times.", "rates": "Harmonic transition-state theory, on the adsorbates' own modes less a saddle's lowest, with those under 50 cm⁻¹ raised to that, and ideal gases with their full entropy. There's no tunnelling, and equivalent paths count once. Diffusion and a molecule's landing in its adsorbed state are assumed to have no barrier. An atom joins or leaves a solid, with no barrier, as a bare adatom. On a flat face a lone one usually lies well above the solid, so the last ligand may leave more easily at a real step or island. A metal atom can also do so with one of the face's O, as at a kink, and in a further run with one halogen. Either can give etching, which may or may not be real. Where DFT's layers of a compound film's own elements, or of Al or Zn, gather into islands, atoms also pass straight between those and the solids, which can speed etching as well as growth, though a step's values are a lone adatom's. Other atoms first have to leave theirs.", "simulation": "Our own mean-field rate equations, with 15 sites a nm² and nothing fitted to measurements, ran from the clean face for up to 100 cycles. Residues can go on building up for thousands, so even a growth that isn't marked as still changing may later fall, or stop. By-products never return, one with a metal, Si or B but no C or H leaves no faster than its vapour pressure in that functional allows (where it isn't also a reactant, and the calculated solids and 100 Pa of O2 can make it up; RPBE's is often many powers of ten above the others', and can give false etching), and the face keeps its structure. In a cycle, residues stay on top and block the face, and a solid that their chemical potentials favour is only noted. The precursor was also run by itself, on the steps that all its cycles on this face share, and once more with its metal's carbides, nitrides, oxides and phosphides free to grow and one atomic layer of the film within reach. Any carbon of its own can also become graphite, with no barrier, in a third such run, and in no other. In those three its own O, and its N except on a nitride, are crowded as its other fragments are. No other solid has a surface of its own, so the model can miss the growth of an oxide that ends a real window. The cycles ended sooner only where they repeated exactly, or were very slow to integrate. Any others are marked as still changing if their deposit varied by over 5% plus 0.005 atoms a nm² in the last 30, unless they swing. A swing's mean can depend on the time steps. Bare foreign adatoms that are under 1e-20 a site name no solid, unless the face also holds islands of them, or bare carbon chains.", "crowding": "A fragment's binding weakens as in DFT's layers of it, or of one with the same two or more atoms other than H, and steeply beyond the densest, which a small cell can make too sharp for a large ligand. Any other, and NH3, is raised by the layer's spreading pressure times its van der Waals footprint, and if it's volatile by at most its binding. Any attraction in DFT's layers is left out, unless single atoms gather into islands. A gas with a calculated vapour pressure counts as volatile above 1e-4 Pa, a sharp switch that can itself start or stop the growth. Only this cycle's own layers lend their curves, so another cycle on this face may crowd the same fragment differently. A molecule that may lie on top of the layer takes almost no room, so one that evaporates slowly can pile up past a layer. A metal complex's saddle is raised as its reactants are, and any other by the mean of its two sides. There are no hydrogen bonds between unlike species, so NH3 and H2O are hindered too much. In 5678 of our rev-vdW-DF2 calculations of a fragment or a saddle in a layer of another, made after this rule was chosen, the mean rise was 0.52 eV, and 0.80 eV by this rule, whose mean error was 0.50 eV (77% of the rises' mean size). 40% of those layers were of O, CO, Cl or F, and 75% on pure metals. A full layer can jam, since a step's products need their whole size in it, which can give a false lack of growth. Growth can be very sensitive to those sizes: making one residue 7% smaller cut one cycle's a hundredfold, and giving fragments that differ only in H their own sizes, in place of one, moved some onsets by over 200 K, in several functionals alike. The model also assumes that H crowds only H, that bare metal atoms crowd only each other, that a co-reactant's own O, N, halogen, Si, B, Al or Zn species crowd only each other (but for O beside a halide or oxide precursor), and that all the rest crowd each other. In DFT's layers those groups do crowd each other. The assumption stands in for a real layer's defects and for reactions on top of it, so the groups' amounts can add up to more than a real face holds. One further run has a single group. Where a layer was calculated in two cells, and its lone fragment binds more strongly in the wider one than in the narrower, that gain is left out, as is any smaller repulsion."}, "checks_against_measurements": ["This model missed our pass mark against published processes (70% of each outcome right, and temperatures within 50 K, better than guessing their median and 75% in order). So did an earlier version, whose cases guided its changes. It ran at its own doses, on flat faces, and is fitted to no case, but wasn't built blind to any. Growth counted, self-limited or not, at any temperature that the paper tried, unless one foreign solid stayed favoured. The figures are rev-vdW-DF2's. Its new cases are too few for a pass. Of 6 processes that grew the metal, it grew it in 3, but all of those are just old cases with one more dose. In 6 that grew an oxide or a nitride, it grew no metal, but nothing else either. For 7 precursors, its temperatures of decomposition were a mean 219 K from the published ones (42% of the absolute temperature; +162 K with its sign), or 120 K (23%; +40 K) if their carbon can become graphite, against 85 K for guessing their median. Many of the published ones are only upper bounds, and one is disputed. On the old cases, which are no test of the changes, it grew the metal in 19 of the 24 that did (RPBE in 4, and rev-vdW-DF2 in 2 if every adsorbate crowds every other), and wrongly in 3 of the 11 that didn't. It was off by 78 K (16%; +58 K) in 18 lowest reported temperatures of growth, against 47 K for guessing, and by 267 K (50%; +255 K) in 8 of decomposition, or 126 K (24%; +37 K) with graphite, against 86 K. Temperatures outside 50 to 650 °C count as those ends, and without graphite 9 of the 15 precursors didn't decompose below 650 °C. Most of the processes that grew the metal burn the ligands of Ru, Rh or Ir, and none confirms the model's growth from a chloride, or of a silicide or an aluminide.", "Against the tabulated enthalpies of 26 whole reactions of 12 precursors (halides, carbonyls and RuO₄), for each molecule of precursor, the mean absolute error was 1.57 eV (47% of the mean size) in rev-vdW-DF2, 1.59 (47%) in r²SCAN+rVV10, 1.94 (57%) in optB88-vdW and 1.76 (52%) in RPBE. Every one was too far uphill in every method, so the methods' spread doesn't show this error. VASP repeated three of them in all but RPBE, and was a further 0.05 to 0.36 eV uphill (2% to 13% of the error). In rev-vdW-DF2, 93 differences between them of over 0.3 eV (5.1 on average) were 15% off, and 95% had the right sign. So rev-vdW-DF2 missed our pass mark (0.5 eV and 15%). For 3 that burn two precursors' ligands, the mean absolute error was 5.53 eV (8.9% of the mean size) in rev-vdW-DF2, 4.46 (7.1%) in r²SCAN+rVV10, 5.67 (9.1%) in optB88-vdW and 4.88 (7.8%) in RPBE. So rev-vdW-DF2 missed our pass mark (the same).", "Against 15 barriers of small molecules on Ru, Rh, Ir and NiAl, derived from measurements (three are those of functionals that match molecular beams, one of them RPBE), the mean absolute error was 0.41 eV (46% of the mean size) in rev-vdW-DF2, 0.50 (55%) in r²SCAN+rVV10, 0.35 (39%) in optB88-vdW and 0.16 (18%) in RPBE. On average rev-vdW-DF2 put the 7 from the gas 0.56 eV (77%) too low, the 5 splittings on the surface 0.29 eV (31%) too low and the 3 recombinations 0.28 eV (22%) too high. In rev-vdW-DF2, 29 differences between them of over 0.2 eV (0.87 on average) were 58% off, and 86% had the right sign. So rev-vdW-DF2 missed our pass mark (0.2 eV and 25%, with differences under 50% off and 85% right in sign). RPBE met it. Trends between faces are barely tested. No measured case had a halogen, a precursor or a large ligand, or was on Mo or a silicide.", "Against 9 binding energies of H, O and small molecules on Ru, Rh and Ir, derived from measurements, the mean absolute error was 0.33 eV (29% of the mean size) in rev-vdW-DF2, 0.49 (43%) in r²SCAN+rVV10, 0.33 (29%) in optB88-vdW and 0.29 (25%) in RPBE. In rev-vdW-DF2, all of them were too strong. RPBE's error is mostly that of NH₃ and two alkanes, which it binds too weakly or not at all. In rev-vdW-DF2, 7 differences between them of over 0.2 eV (0.61 on average) were 25% off, and 100% had the right sign. So rev-vdW-DF2 missed our pass mark (0.2 eV and 25%, with differences under 50% off and 85% right in sign). Trends between faces are barely tested. No measured case had a halogen, a precursor or a large ligand, or was on Mo or a compound."], "this_network": {"fragments": 87, "steps": {"with a saddle": 122, "with no saddle on their lowest proposed path": 4, "with an estimated top": 7}, "layers": 18}, "how_steps_are_given": "Each functional's list is the reaction energy and the barrier (electronic, in eV), and log10 of the rate constant per second at 200, 300 and 400 °C. All are for the bare face, and count from reactants that lie apart, so crowding changes them. A rate is the constant times each reactant's coverage, and a landing's is for one site at its dose's pressure. The bonds and the prefactor are rev-vdW-DF2's, and the prefactor goes with the electronic barrier at 300 °C. The lists of fastest steps rank only scissions, chosen transfers and desorption, and not additions or most other reverse steps, which may be faster.", "cycle": {"simulation": "rev-vdW-DF2's at 500 °C", "outcome": "self-limited growth, with solid C favoured", "its last cycle's balance for each Mo atom, to two figures, without traces but with side reactions, which an endless supply of gas can make huge": "MoCp(CO)2(NO)(g) + 7.8e+06 HCHO(g) → Mo(s) + 18 CO2(g) + 11 C2H2(g) + 0.88 HCN(g) + 7.8e+06 CO(g) + 7.8e+06 H2(g) + 0.063 N2(g)", "doubt": "For its gases to leave at 500 °C, the model's crowding has to weaken their binding: C2H2's by at least 1.3 eV. On a real face they may stay, or react in another way.", "route": "One closed route along that cycle's net flows, for one unit of Mo. Others run beside it, so its net reaction needn't be the balance.", "net": {"reaction": "MoCp(CO)2(NO)(g) + 3/2 HCHO(g) → Mo(s) + 3/2 C2H2(g) + HCN(g) + 9/2 CO(g) + 2 H2(g)", "electronic energy, and free energy at 200, 300 and 400 °C with each gas at 1 bar, in eV": {"rev-vdW-DF2": [7.07, 1.78, 0.83, -0.12], "r²SCAN+rVV10": [7.41, 2.13, 1.18, 0.23], "optB88-vdW": [6.77, 1.49, 0.54, -0.41], "RPBE": [6.19, 0.91, -0.04, -0.99]}, "agreement": "The functionals disagree on the sign at 300 °C, where they differ by up to 1.22 eV, or 188% of its mean size.", "by_other_methods": {"about": "Enthalpy at 298 K, partly from measurement. The gases and the solid's free atoms are in each method, in Gaussians, with rev-vdW-DF2's vibrations. The atoms condense by their elements' measured enthalpies of sublimation (CRC Handbook, 2000), and a compound forms from its elements in rev-vdW-DF2. It has no spin–orbit coupling, whose lowering of a heavy atom would put deposition further downhill. No rate or simulation uses it. Against the tabulated enthalpies of 12 reductions of gaseous halides and oxides by H₂, the mean absolute error was 0.46 eV (20% of the mean size) in ωB97M-V, 0.55 (23%) in ωB97M(2) and 0.35 (15%) in CCSD(T). So ωB97M-V missed our pass mark (0.5 eV and 15%). On the 26 reactions by which the slabs' methods were checked, the mean absolute error was 0.72 eV (21% of the mean size) in ωB97M-V, 0.85 (25%) in ωB97M(2) and 0.32 (9.4%) in CCSD(T). On the 3 that burn ligands, the mean absolute error was 1.68 eV (2.7% of the mean size) in ωB97M-V, 1.68 (2.7%) in ωB97M(2) and 0.32 (2.1%) in CCSD(T) (on the 1 that gave a value). No scored case had Rh or Ir.", "enthalpy_at_25_°C_eV": {"CCSD(T)": 3.61, "ωB97M-V": 3.21, "ωB97M(2)": 4.21}}}, "doses": [{"dose": "MoCp(CO)2(NO)", "sum": "MoCp(CO)2(NO)(g) → Mo(s) + HCN(g) + 2 CO(g) + 2 H2(g) + 2 C2* + O*", "steps": [{"step": "MoCp(CO)2(NO)(g) → MoCp(CO)2(NO)*", "rev-vdW-DF2": [-6.14, 0.0, 3.7, 3.7, 3.6], "r²SCAN+rVV10": [-6.77, 0.0, 3.7, 3.7, 3.6], "optB88-vdW": [-5.96, 0.0, 3.7, 3.7, 3.6], "RPBE": [-3.51, 0.0, 3.7, 3.7, 3.6]}, {"step": "MoCp(CO)2(NO)* → MoCpN(CO)2* + O*, with no saddle by assumption", "note": "Many starts of MoCp(CO)2(NO)* fell apart as they relaxed on the learned potential PET-MAD, so the simulation lets it split and rejoin with no saddle, beside any path that has one. DFT didn't test that.", "reaction_energy_eV": {"rev-vdW-DF2": -3.84, "r²SCAN+rVV10": -4.08, "optB88-vdW": -3.86, "RPBE": -3.71}}, {"step": "MoCpN(CO)2* → MoCpN(CO)* + CO*", "rev-vdW-DF2": [0.58, 1.05, 2.3, 4.2, 5.6], "r²SCAN+rVV10": [0.51, 1.08, 2.0, 4.0, 5.4], "optB88-vdW": [0.52, 1.01, 2.7, 4.6, 5.9], "RPBE": [0.33, 0.98, 3.0, 4.9, 6.1], "bonds_at_the_saddle": "Mo–C 2.70 Å", "log10_prefactor": 13.5}, {"step": "MoCpN(CO)* → MoCpN* + CO*", "rev-vdW-DF2": [0.7, 0.82, 4.5, 6.0, 7.1], "r²SCAN+rVV10": [0.72, 0.92, 3.4, 5.2, 6.4], "optB88-vdW": [0.74, 0.75, 5.2, 6.7, 7.7], "RPBE": [0.97, 0.97, 4.1, 5.8, 7.0], "bonds_at_the_saddle": "Mo–C 2.83 Å", "log10_prefactor": 13.2}, {"step": "MoCpN* → Mo(Cp)* + N*", "rev-vdW-DF2": [0.36, 0.99, 2.7, 4.6, 5.8], "r²SCAN+rVV10": [0.37, 1.02, 2.4, 4.3, 5.6], "optB88-vdW": [0.39, 0.96, 3.0, 4.8, 6.1], "RPBE": [0.41, 0.93, 3.3, 5.1, 6.3], "bonds_at_the_saddle": "Mo–N 3.02 Å", "log10_prefactor": 13.3}, {"step": "Mo(Cp)* → Mo* + (Cp)*", "rev-vdW-DF2": [-0.03, 0.15, 11.0, 11.3, 11.5], "r²SCAN+rVV10": [-0.05, 0.18, 10.7, 11.1, 11.3], "optB88-vdW": [-0.07, 0.11, 11.4, 11.7, 11.9], "RPBE": [-0.12, 0.11, 11.4, 11.6, 11.8], "bonds_at_the_saddle": "Mo–C 3.27 Å", "log10_prefactor": 12.6}, {"step": "(Cp)* → CHCHCHCHCH*", "rev-vdW-DF2": [-0.53, 0.63, 6.7, 7.8, 8.6], "r²SCAN+rVV10": [-0.61, 0.65, 6.6, 7.7, 8.5], "optB88-vdW": [-0.52, 0.66, 6.4, 7.6, 8.4], "RPBE": [-0.46, 0.69, 6.2, 7.4, 8.2], "bonds_at_the_saddle": "C–C 2.00 Å", "log10_prefactor": 13.4}, {"step": "CHCHCHCHCH* → CHCHCCHCH* + H*", "rev-vdW-DF2": [-0.44, 0.43, 10.5, 11.0, 11.4], "r²SCAN+rVV10": [-0.53, 0.4, 10.7, 11.2, 11.6], "optB88-vdW": [-0.42, 0.48, 9.9, 10.5, 11.0], "RPBE": [-0.38, 0.49, 9.8, 10.5, 10.9], "bonds_at_the_saddle": "C–H 1.54 Å", "log10_prefactor": 14.8}, {"step": "CHCHCCHCH* → CHCHC* + C2H2*", "rev-vdW-DF2": [-0.74, 0.59, 7.0, 8.1, 8.9], "r²SCAN+rVV10": [-0.89, 0.61, 6.8, 7.9, 8.7], "optB88-vdW": [-0.68, 0.65, 6.4, 7.6, 8.4], "RPBE": [-0.75, 0.61, 6.9, 8.0, 8.8], "bonds_at_the_saddle": "C–C 1.98 Å", "log10_prefactor": 13.3}, {"step": "CHCHC* → CHC* + CH*", "rev-vdW-DF2": [-0.91, 0.38, 9.2, 9.9, 10.3], "r²SCAN+rVV10": [-1.03, 0.37, 9.4, 10.0, 10.4], "optB88-vdW": [-0.91, 0.4, 9.0, 9.7, 10.2], "RPBE": [-0.94, 0.39, 9.2, 9.8, 10.3], "bonds_at_the_saddle": "C–C 1.86 Å", "log10_prefactor": 13.2}, {"step": "C2H2* → CHC* + H*", "rev-vdW-DF2": [-0.03, 1.07, 3.5, 5.3, 6.5], "r²SCAN+rVV10": [-0.08, 1.12, 3.0, 4.8, 6.1], "optB88-vdW": [-0.01, 1.1, 3.2, 5.0, 6.3], "RPBE": [0.01, 1.12, 3.0, 4.9, 6.2], "bonds_at_the_saddle": "C–H 1.69 Å", "log10_prefactor": 14.7}, {"step": "CHC* → C2* + H*", "times": "2", "rev-vdW-DF2": [-0.15, 1.0, 3.8, 5.5, 6.6], "r²SCAN+rVV10": [-0.21, 1.02, 3.6, 5.3, 6.5], "optB88-vdW": [-0.14, 1.05, 3.3, 5.1, 6.3], "RPBE": [-0.1, 1.05, 3.3, 5.0, 6.3], "bonds_at_the_saddle": "C–H 1.39 Å", "log10_prefactor": 14.3}, {"step": "CO* → CO(g)", "times": "2", "rev-vdW-DF2": [1.97, 1.97, -4.7, -1.1, 1.4], "r²SCAN+rVV10": [2.17, 2.17, -6.7, -2.8, -0.1], "optB88-vdW": [1.91, 1.91, -4.0, -0.5, 1.8], "RPBE": [1.45, 1.45, 0.9, 3.5, 5.3], "log10_prefactor": 16.2}, {"step": "CH* → C* + H*", "rev-vdW-DF2": [-0.01, 1.11, 2.3, 4.2, 5.5], "r²SCAN+rVV10": [-0.03, 1.18, 1.5, 3.5, 4.9], "optB88-vdW": [0.04, 1.17, 1.6, 3.6, 5.0], "RPBE": [0.16, 1.24, 0.9, 3.0, 4.5], "bonds_at_the_saddle": "C–H 1.53 Å", "log10_prefactor": 13.9}, {"step": "C* + N* → CN*", "rev-vdW-DF2": [0.51, 1.96, -7.7, -4.1, -1.5], "r²SCAN+rVV10": [0.58, 2.09, -9.1, -5.2, -2.5], "optB88-vdW": [0.52, 1.95, -7.5, -4.0, -1.4], "RPBE": [0.43, 1.84, -6.4, -3.0, -0.6], "bonds_at_the_saddle": "C–N 1.88 Å", "log10_prefactor": 13.2}, {"step": "CN* + H* → HCN*", "rev-vdW-DF2": [0.12, 1.24, 0.5, 2.8, 4.4], "r²SCAN+rVV10": [0.18, 1.32, -0.4, 2.1, 3.8], "optB88-vdW": [0.11, 1.25, 0.4, 2.7, 4.3], "RPBE": [0.08, 1.24, 0.5, 2.8, 4.4], "bonds_at_the_saddle": "C–H 1.65 Å", "log10_prefactor": 13.7}, {"step": "HCN* → HCN(g)", "rev-vdW-DF2": [3.36, 3.36, -18.3, -12.1, -7.8], "r²SCAN+rVV10": [3.65, 3.65, -21.4, -14.7, -10.0], "optB88-vdW": [3.23, 3.23, -16.9, -11.0, -6.8], "RPBE": [2.58, 2.58, -9.9, -5.2, -1.9], "log10_prefactor": 17.4}, {"step": "2 H* → H2*, with no saddle by assumption", "times": "2", "note": "Many starts of H2* fell apart as they relaxed on the learned potential PET-MAD, so the simulation lets it split and rejoin with no saddle, beside any path that has one. DFT didn't test that.", "reaction_energy_eV": {"rev-vdW-DF2": 1.01, "r²SCAN+rVV10": 1.13, "optB88-vdW": 0.99, "RPBE": 0.95}}, {"step": "H2* → H2(g)", "times": "2", "rev-vdW-DF2": [0.4, 0.4, 10.5, 11.1, 11.6], "r²SCAN+rVV10": [0.49, 0.49, 9.5, 10.3, 10.9], "optB88-vdW": [0.35, 0.35, 11.0, 11.6, 11.9], "RPBE": [0.21, 0.21, 12.6, 12.8, 13.0], "log10_prefactor": 14.7}, {"step": "Mo* → Mo(s)", "reaction_energy_eV": {"rev-vdW-DF2": -1.12, "r²SCAN+rVV10": -1.18, "optB88-vdW": -1.03, "RPBE": -0.99}}]}, {"dose": "HCHO", "sum": "3/2 HCHO(g) + 2 C2* + O* → 3/2 C2H2(g) + 5/2 CO(g)", "steps": [{"step": "HCHO(g) → HCHO*", "times": "3/2", "rev-vdW-DF2": [-2.39, 0.0, 5.2, 5.1, 5.1], "r²SCAN+rVV10": [-2.68, 0.0, 5.2, 5.1, 5.1], "optB88-vdW": [-2.33, 0.0, 5.2, 5.1, 5.1], "RPBE": [-1.57, 0.0, 5.2, 5.1, 5.1]}, {"step": "HCHO* → CH2* + O*", "times": "3/2", "rev-vdW-DF2": [-1.52, 0.41, 9.3, 10.0, 10.5], "r²SCAN+rVV10": [-1.65, 0.47, 8.7, 9.5, 10.1], "optB88-vdW": [-1.54, 0.39, 9.5, 10.1, 10.6], "RPBE": [-1.5, 0.42, 9.1, 9.9, 10.4], "bonds_at_the_saddle": "C–O 1.90 Å", "log10_prefactor": 13.6}, {"step": "C2* + O* → CCO*", "times": "2", "rev-vdW-DF2": [2.17, 2.7, -15.2, -10.2, -6.7], "r²SCAN+rVV10": [2.36, 2.87, -17.0, -11.7, -8.0], "optB88-vdW": [2.22, 2.74, -15.7, -10.6, -7.0], "RPBE": [1.98, 2.7, -15.2, -10.2, -6.7], "bonds_at_the_saddle": "C–O 1.58 Å", "log10_prefactor": 13.5}, {"step": "CCO* → CO* + C*", "times": "2", "rev-vdW-DF2": [-0.3, 0.84, 4.9, 6.4, 7.5], "r²SCAN+rVV10": [-0.37, 0.89, 4.4, 6.1, 7.2], "optB88-vdW": [-0.3, 0.79, 5.4, 6.9, 7.9], "RPBE": [-0.23, 0.64, 7.0, 8.2, 9.1], "bonds_at_the_saddle": "C–C 1.78 Å", "log10_prefactor": 13.9}, {"step": "CH2* → CH* + H*", "times": "3/2", "rev-vdW-DF2": [-0.77, 0.17, 11.3, 11.5, 11.6], "r²SCAN+rVV10": [-0.85, 0.16, 11.4, 11.5, 11.7], "optB88-vdW": [-0.77, 0.2, 11.0, 11.2, 11.4], "RPBE": [-0.75, 0.18, 11.2, 11.4, 11.5], "bonds_at_the_saddle": "C–H 1.51 Å", "log10_prefactor": 13.0}, {"step": "CH* + C* → CHC*", "times": "3/2", "rev-vdW-DF2": [0.0, 1.32, -1.2, 1.3, 3.0], "r²SCAN+rVV10": [0.08, 1.4, -2.0, 0.6, 2.4], "optB88-vdW": [-0.02, 1.29, -0.8, 1.6, 3.3], "RPBE": [-0.1, 1.2, 0.1, 2.4, 3.9], "bonds_at_the_saddle": "C–C 2.05 Å", "log10_prefactor": 12.9}, {"step": "CHC* + H* → C2H2*", "times": "3/2", "rev-vdW-DF2": [0.03, 1.1, 2.0, 4.1, 5.5], "r²SCAN+rVV10": [0.08, 1.2, 1.0, 3.2, 4.8], "optB88-vdW": [0.01, 1.11, 1.9, 4.0, 5.4], "RPBE": [-0.01, 1.1, 2.0, 4.1, 5.5], "bonds_at_the_saddle": "C–H 1.69 Å", "log10_prefactor": 13.8}, {"step": "C2H2* → C2H2(g)", "times": "3/2", "rev-vdW-DF2": [4.13, 4.13, -26.5, -18.9, -13.6], "r²SCAN+rVV10": [4.46, 4.46, -30.1, -21.9, -16.1], "optB88-vdW": [3.98, 3.98, -24.9, -17.6, -12.5], "RPBE": [3.41, 3.41, -18.9, -12.6, -8.2], "log10_prefactor": 17.4}, {"step": "C* + O* → CO*", "times": "1/2", "rev-vdW-DF2": [1.73, 2.56, -13.8, -9.0, -5.7], "r²SCAN+rVV10": [1.88, 2.79, -16.1, -11.0, -7.4], "optB88-vdW": [1.71, 2.54, -13.5, -8.8, -5.5], "RPBE": [1.4, 2.42, -12.3, -7.8, -4.7], "bonds_at_the_saddle": "C–O 1.88 Å", "log10_prefactor": 13.5}, {"step": "CO* → CO(g)", "times": "5/2", "values": "as above"}]}]}, "competing_reactions": {"fastest_steps_of_each_reactant_and_ligand": {"MoCp(CO)2(NO)*": [{"step": "MoCp(CO)2(NO)* → MoCpN(CO)2* + O*, with no saddle by assumption", "values": "as above"}, {"step": "MoCp(CO)2(NO)* → MoCp(CO)(NO)* + CO*", "rev-vdW-DF2": [-0.04, 0.55, 7.5, 8.5, 9.2], "r²SCAN+rVV10": [-0.13, 0.54, 7.6, 8.6, 9.3], "optB88-vdW": [-0.08, 0.53, 7.6, 8.6, 9.3], "RPBE": [-0.17, 0.59, 7.0, 8.1, 8.9], "bonds_at_the_saddle": "Mo–C 2.58 Å", "log10_prefactor": 13.3}, {"step": "MoCp(CO)2(NO)* → MoCp(CO)2* + NO*", "rev-vdW-DF2": [-0.37, 0.52, 7.4, 8.3, 9.0], "r²SCAN+rVV10": [-0.49, 0.51, 7.4, 8.4, 9.0], "optB88-vdW": [-0.37, 0.53, 7.2, 8.2, 8.9], "RPBE": [-0.38, 0.55, 7.0, 8.0, 8.7], "bonds_at_the_saddle": "Mo–O 2.92 Å", "log10_prefactor": 12.8}, {"step": "MoCp(CO)2(NO)* → MoCp(CO)2(NO)(g)", "rev-vdW-DF2": [6.14, 6.14, -44.8, -33.3, -25.3], "r²SCAN+rVV10": [6.77, 6.77, -51.5, -38.9, -30.0], "optB88-vdW": [5.96, 5.96, -42.8, -31.7, -23.9], "RPBE": [3.51, 3.51, -16.7, -10.2, -5.6], "log10_prefactor": 20.7}], "HCHO*": [{"step": "HCHO* → HCO* + H*", "rev-vdW-DF2": [-0.46, 0.41, 9.9, 10.5, 10.9], "r²SCAN+rVV10": [-0.49, 0.43, 9.7, 10.3, 10.8], "optB88-vdW": [-0.44, 0.43, 9.6, 10.3, 10.7], "RPBE": [-0.42, 0.42, 9.8, 10.4, 10.8], "bonds_at_the_saddle": "C–H 1.62 Å", "log10_prefactor": 14.1}, {"step": "HCHO* → CH2* + O*", "values": "as above"}, {"step": "HCHO* → HCHO(g)", "rev-vdW-DF2": [2.39, 2.39, -7.8, -3.4, -0.4], "r²SCAN+rVV10": [2.68, 2.68, -10.8, -5.9, -2.5], "optB88-vdW": [2.33, 2.33, -7.1, -2.9, 0.0], "RPBE": [1.57, 1.57, 1.0, 3.8, 5.8], "log10_prefactor": 17.6}], "(Cp)*": [{"step": "(Cp)* → CHCHCHCHCH*", "values": "as above"}, {"step": "(Cp)* → cyclo[CCHCHCHCH]* + H*", "rev-vdW-DF2": [-0.31, 0.75, 6.2, 7.3, 8.2], "r²SCAN+rVV10": [-0.41, 0.75, 6.2, 7.4, 8.2], "optB88-vdW": [-0.29, 0.8, 5.7, 6.9, 7.8], "RPBE": [-0.27, 0.78, 5.9, 7.1, 8.0], "bonds_at_the_saddle": "C–H 1.51 Å", "log10_prefactor": 14.0}], "CO*": [{"step": "CO* → C* + O*", "rev-vdW-DF2": [-1.73, 0.83, 3.9, 5.4, 6.4], "r²SCAN+rVV10": [-1.88, 0.9, 3.1, 4.7, 5.8], "optB88-vdW": [-1.71, 0.82, 4.0, 5.4, 6.4], "RPBE": [-1.4, 1.03, 1.8, 3.6, 4.9], "bonds_at_the_saddle": "C–O 1.88 Å", "log10_prefactor": 12.7}, {"step": "CO* → CO(g)", "values": "as above"}], "NO*": [{"step": "NO* → N* + O*", "note": "Its lowest proposed path had no saddle. Any further barrier is the height of a pose on that path over the lowest one.", "rev-vdW-DF2": [-3.16, 0.0, 13.0, 13.1, 13.1], "r²SCAN+rVV10": [-3.37, 0.0, 13.0, 13.1, 13.1], "optB88-vdW": [-3.22, 0.0, 13.0, 13.1, 13.1], "RPBE": [-3.12, 0.0, 13.0, 13.1, 13.1], "log10_prefactor": 13.1}, {"step": "NO* → NO(g)", "rev-vdW-DF2": [3.82, 3.82, -23.5, -16.5, -11.5], "r²SCAN+rVV10": [3.96, 3.96, -24.9, -17.7, -12.6], "optB88-vdW": [3.8, 3.8, -23.2, -16.2, -11.4], "RPBE": [2.97, 2.97, -14.3, -8.9, -5.1], "log10_prefactor": 17.2}]}, "the_precursor_alone": {"about": "One dose and purge of the precursor on the clean face at 400 °C, in rev-vdW-DF2's simulation.", "gases_given_off_less_taken_up_per_nm2": {"MoCp(CO)2(NO)(g)": -2.1, "CO(g)": 1.9, "H2(g)": 0.34, "N2(g)": 0.014, "HCN(g)": 0.0063}, "left_on_each_nm2": {"O*": 2.4, "MoCpN(CO)*": 1.9, "C2*": 0.4, "C*": 0.21, "N*": 0.11}, "one_of_its_routes": "MoCp(CO)2(NO)(g) → MoCpN(CO)* + CO(g) + O*", "steps": [{"step": "MoCp(CO)2(NO)(g) → MoCp(CO)2(NO)*", "values": "as above"}, {"step": "MoCp(CO)2(NO)* → MoCpN(CO)2* + O*, with no saddle by assumption", "values": "as above"}, {"step": "MoCpN(CO)2* → MoCpN(CO)* + CO*", "values": "as above"}, {"step": "CO* → CO(g)", "values": "as above"}]}, "by_thermodynamics": {"about": "Each reactant's most favourable overall reaction by itself or with the film, whatever its rate, among the calculated solids and this network's gases, by rev-vdW-DF2's free energy at 300 °C.", "MoCp(CO)2(NO)": {"reaction": "33/2 Mo(s) + MoCp(CO)2(NO)(g) → 7 Mo2C(s) + Mo2N(s) + 3/2 MoO2(s) + 5/2 H2(g)", "electronic energy, and free energy at 200, 300 and 400 °C with each gas at 1 bar, in eV": {"rev-vdW-DF2": [-10.91, -11.78, -11.79, -11.84], "r²SCAN+rVV10": [-10.81, -11.68, -11.7, -11.74], "optB88-vdW": [-10.86, -11.73, -11.75, -11.79], "RPBE": [-6.62, -7.49, -7.5, -7.54]}, "agreement": "The functionals agree on the sign at 300 °C, where they differ by up to 4.29 eV, or 40% of its mean size."}, "HCHO": {"reaction": "5/2 Mo(s) + HCHO(g) → Mo2C(s) + 1/2 MoO2(s) + H2(g)", "electronic energy, and free energy at 200, 300 and 400 °C with each gas at 1 bar, in eV": {"rev-vdW-DF2": [-2.58, -2.44, -2.37, -2.32], "r²SCAN+rVV10": [-2.65, -2.51, -2.45, -2.39], "optB88-vdW": [-2.64, -2.5, -2.44, -2.39], "RPBE": [-1.71, -1.57, -1.51, -1.46]}, "agreement": "The functionals agree on the sign at 300 °C, where they differ by up to 0.94 eV, or 43% of its mean size."}}, "decomposition_in_the_gas": {"method": "Single points in Gaussian bases in our DFT code, on PBE0-D3(BJ) structures, for the single steps that a search with the learned potential OrbMol-v2 found likeliest. Saddles have transition-state theory's rates, and bonds that break without one a ceiling, from rejoining at every collision. The rates are for 10 Pa of the vapour in 100 Pa of N2, and are forward ones alone, so less is lost where the products rejoin. Surfaces, chains and routes of several steps aren't counted, and can be far faster. Against 5 measured rates of silanes' and aluminium alkyls' eliminations at high pressure, the rates were off by a mean factor of 18.1 in ωB97M-V, 19.8 in PBE0-D3(BJ) and 86.0 in r²SCAN-D4. As free-energy barriers, in ωB97M-V, 8 differences between them of over 0.2 eV (0.68 on average) were 29% off, and 100% had the right sign. So ωB97M-V missed our pass mark (tenfold, with differences under 50% off and 85% right in sign). No transition metal's rate was checked, nor the slowing at low pressure. These rates aren't in the simulation.", "MoCp(CO)2(NO)": {"fastest_at_400_°C": "MoCp(CO)2(NO) → MoCp(CO)(NO) + CO", "log10 of a ceiling on the calculated channels' forward rate per second at 200, 300 and 400 °C": {"ωB97M-V": [-3.8, 0.0, 2.7], "PBE0-D3(BJ)": [-7.1, -2.7, 0.4], "r²SCAN-D4": [-8.1, -3.5, -0.3], "ωB97M(2)": [-5.1, -1.0, 1.8], "CCSD(T)": [-4.5, -0.5, 2.2]}}, "HCHO": {"fastest_at_400_°C": "HCHO → CO + H2", "log10 of the calculated channels' forward rate per second at 200, 300 and 400 °C": {"ωB97M-V": [-27.2, -20.6, -16.0], "PBE0-D3(BJ)": [-26.6, -20.1, -15.5], "r²SCAN-D4": [-25.1, -18.9, -14.5], "ωB97M(2)": [-28.1, -21.3, -16.5], "CCSD(T)": [-27.1, -20.5, -15.9]}}}}, "simulated_growth": {"about": "Simulated every 25 °C. Growth is the metal's atoms a nm² in the last cycle, and counts from 0.15. It's unlimited, as in chemical vapour deposition, if it's over 30 or if a dose of the precursor by itself still deposits over a quarter as much after 200 to 1,900 s of it, on the shared steps, which lack any traps or routes that this cycle's add. That deposit may then still be changing, by tenfold or more. What one reactant deposits otherwise is named at about that share, and etching is a net loss of the metal. Such rates assume an endless supply of gas. Self-limited growth needn't be saturated, since the cycle may clear the residues that stop a reactant by itself. A window is where growth is self-limited, the metal's share of the deposit is within 9 at.% of the film's, the precursor doesn't go on depositing with its residues, and no foreign solid is named. One is named only if it's favoured at the end of every dose (in unlimited growth, of the precursor's), among the elements and the incomplete set of compounds, nearly all binary, that were calculated. The face also has to hold over one atom a nm² of each of its foreign elements, even if only in whole ligands, so a solid may be favoured within a window too. Of several, the one that gains most for each of its atoms is named, though another may be more stable. Where the cycles swing, and no solid passes that test in all of them, one that passes it in over half of them is named. Wherever growth passed those tests as self-limited, up to five cycles were also run with the precursor's dose 100 times as long, and likewise with that of any co-reactant with Al or Zn. The precursor's part of a deposit is its metal, and that co-reactant's is all the rest. Unless that part was then under 4.5 atoms a nm², or under 7.5 times the usual growth, whole runs followed with the dose 10 and 100 times as long, and one that swings gives its mean. A rise from one length to the next is steep if each usual dose's length adds over 0.15 atoms a nm², and over a quarter of the usual growth. Growth doesn't count as self-limited where that part passes 45 atoms a nm² (80 for the precursor on a metal, with a co-reactant of Si or B, or with one of Al or Zn where the precursor alone deposits under 0.15) with or after a steep rise, even if it then levels off. Where the hundredfold dose gave under 45, but over 13.5 and over 22.5 times the usual growth, a dose 1,000 times as long was run too, which counts only if its own rise is steep. All those runs start from the clean face, which a longer dose can poison sooner, so a rise can be missed. The amounts are given up to 400 °C, and not for the further runs. All four functionals put every checked deposition from a halide, a carbonyl or RuO4 too far uphill, by about half of its enthalpy's mean size, so a lack of growth, or etching, may be false even where they agree.", "doubt": "The precursor's carbon has no sink in the model's main runs, so any that stays shuts the face, and limits the growth by assumption. A lack of deposition by the precursor alone, or a window's upper end, is therefore no sign that it's stable. In the other limit, if its carbon can also become graphite with no barrier, which may be too easy, the precursor alone first goes on depositing at 575 °C in rev-vdW-DF2. Only bare C atoms and chains become graphite, so any other fragments can jam the face, and delay that by over 100 K. In rev-vdW-DF2 the equations couldn't be integrated at some temperatures up to 400 °C, which count as giving no growth. Near or below the simulated amounts of C* and O*, DFT's layers rebuild the face or react, so their saturation is unsure, and a real face may go on reacting.", "rev-vdW-DF2": {"outcomes": {"50 to 350 °C": "no growth of Mo, with solid C favoured", "375 to 475 °C": "the equations couldn't be integrated", "500 to 650 °C": "self-limited growth, with solid C favoured"}, "°C": [100, 150, 200, 250, 300, 350], "Mo in a cycle": [0, 0, 0, 0, 0, 0], "Mo from the precursor alone, with no sink for its carbon": [0, 0, 0, 0, 0, 0], "Mo from the precursor alone, if its residues can form solids, and its carbon graphite, with no barrier": [0, 0, 0, 0, 0, 0], "where_the_layer_swings_from_cycle_to_cycle_so_that_the_last_ones'_mean_is_given": "350 °C", "C left in broken ligands by its first dose": [0, 0, 0, 0, 0.03, 0.19], "at_350_°C_where_the_cycles_give_no_growth": {"left_on_each_nm2": {"O*": 14, "C2*": 4.8, "CCHCHCC*": 1.3, "C*": 0.61}}}, "r²SCAN+rVV10": {"outcomes": {"50 to 550 °C": "no growth of Mo, with solid C favoured", "575 to 650 °C": "self-limited growth, with solid C favoured"}, "°C": [100, 150, 200, 250, 300, 350, 400], "Mo in a cycle": [0, 0, 0, 0, 0, 0, 0], "Mo from the precursor alone, with no sink for its carbon": [0, 0, 0, 0, 0, 0, 0], "Mo from the precursor alone, if its residues can form solids, and its carbon graphite, with no barrier": [0, 0, 0, 0, 0, 0, 0], "C left in broken ligands by its first dose": [0, 0, 0, 0, 0.0051, 0.04, 0.24], "at_400_°C_where_the_cycles_give_no_growth": {"left_on_each_nm2": {"O*": 14, "C2*": 4.8, "CCHCHCC*": 1.4, "C*": 0.34}}}, "optB88-vdW": {"outcomes": {"50 to 425 °C": "no growth of Mo, with solid C favoured", "450 °C": "the equations couldn't be integrated", "475 °C": "no growth of Mo, with solid C favoured", "500 to 650 °C": "self-limited growth, with solid C favoured"}, "°C": [100, 150, 200, 250, 300, 350, 400], "Mo in a cycle": [0, 0, 0, 0, 0, 0, 0], "Mo from the precursor alone, with no sink for its carbon": [0, 0, 0, 0, 0, 0, 0], "Mo from the precursor alone, if its residues can form solids, and its carbon graphite, with no barrier": [0, 0, 0, 0, 0, 0, 0], "C left in broken ligands by its first dose": [0, 0, 0, 0, 0.039, 0.21, 0.89], "at_400_°C_where_the_cycles_give_no_growth": {"left_on_each_nm2": {"O*": 14, "C2*": 5.8, "C*": 1.0, "CCHCHCC*": 0.56}, "most_limiting_step": "MoCpN(CO)* + CO* → MoCpN(CO)2*, in the dose and purge of MoCp(CO)2(NO). Its barrier on the bare face is 0.50 eV. Made ten times faster both ways, it raises the growth a few cycles later from 6.4e-10 to 6.2e-09, the most of 45 tried that pile up no residue. "}}, "RPBE": {"outcomes": {"50 to 650 °C": "no growth of Mo, with solid C favoured"}, "°C": [100, 150, 200, 250, 300, 350, 400], "Mo in a cycle": [0, 0, 0, 0, 0, 0, 0], "Mo from the precursor alone, with no sink for its carbon": [0, 0, 0, 0, 0, 0, 0], "Mo from the precursor alone, if its residues can form solids, and its carbon graphite, with no barrier": [0, 0, 0, 0, 0, 0, 0], "C left in broken ligands by its first dose": [0, 0, 0, 0.0097, 0.096, 0.54, 2.1], "at_400_°C_where_the_cycles_give_no_growth": {"left_on_each_nm2": {"O*": 3.7, "MoCpN(CO)*": 1.9, "C2*": 1.8, "C*": 0.38}}}, "rev-vdW-DF2, if every adsorbate crowds every other": {"50 to 300 °C": "no growth of Mo, with solid C favoured", "325 to 650 °C": "no growth of Mo, with solid MoO2 favoured"}}, "one_simulated_cycle": {"about": "Cycle 4 of rev-vdW-DF2's simulation at 500 °C, on each nm². Only the largest amounts are given.", "doses": [{"dose": "MoCp(CO)2(NO)", "gases_given_off_less_taken_up": {"CO(g)": 2.0, "H2(g)": 0.85, "MoCp(CO)2(NO)(g)": -0.36, "HCN(g)": 0.097}, "left_after_its_purge": {"O*": 12, "C2*": 5.5, "C*": 1.8, "N*": 0.26}}, {"dose": "HCHO", "gases_given_off_less_taken_up": {"HCHO(g)": -2800000, "H2(g)": 2800000, "CO(g)": 2800000, "CO2(g)": 6.5, "C2H2(g)": 3.8, "HCN(g)": 0.22, "N2(g)": 0.019}, "left_after_its_purge": {"O*": 12, "C2*": 5.2, "C*": 2.0}}]}, "simulated_window_up_to_400_°C": {"rev-vdW-DF2": "none", "r²SCAN+rVV10": "none", "optB88-vdW": "none", "RPBE": "none", "agreement": "No functional has one.", "rev-vdW-DF2, if every adsorbate crowds every other": "none"}}